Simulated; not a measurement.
{"series": "Cr on Ga's site in different crystals", "what_changes": "the host, in order of its band gap", "about": "These values are gathered from the members' own records, and the series may have further members that aren't given here. A pair of members is compared in the methods that have both. The methods disagree on it if two put it in opposite orders, each by more than any stated margin, and it's otherwise too close to tell if one is within that margin. Signs are counted likewise. A percentage is null where the mean size is within the margin. Agreement between methods doesn't show that they're right.", "quantities": [{"quantity": "the donor level, at which it stops being positive, in eV below the conduction-band bottom", "methods_and_checks": ["Each member is one guest atom in a supercell at one k-point, corrected for the cell's size, and usually by a larger cell in r²SCAN, which in narrow gaps has four. With VASP its structures were searched for in PBEsol and relaxed in r²SCAN, with rVV10 where that is named. The hybrids HSE06 and DD-RSH-CAM, in our DFT code, start mainly from those and from each other's, and r²SCAN's levels are set against HSE06's band edges, so the three aren't independent. Spin–orbit coupling is left out. Where an element has several sites, members may be on different ones. A value that isn't settled is left out, and the members' own records have further doubts. On 104 measured levels r²SCAN was 14% of the gap off on average, which passed our mark. It missed on 3d metals on a site and in Ge. On 105 measured levels HSE06 was 13% of the gap off on average, which passed our mark. It missed on 3d metals on a site, on interstitials and in Ge. On 98 measured levels DD-RSH-CAM was 16% of the gap off on average, which passed our mark. It missed on 3d metals on a site, on interstitials, in Ge, on single acceptors, on interstitial hydrogen and on 3d metals. The tests of the method as it's run here weren't blind: the calculation, and our rules for which values count, were refined after results on those cases had been seen, though nothing was fitted to them. In earlier blind tests against measurement, all three passed our mark on hydrogen and missed it on single donors, and r²SCAN passed it on 3d metals and missed it on single acceptors. A level in the gap is never negative, so the tally of signs says nothing here."], "members": [{"member": "GaSb (F-43m)", "note": "None was found in HSE06 and DD-RSH-CAM. None is counted, though there may be one, in r²SCAN+rVV10."}, {"member": "GaAlSb2 (P-4m2)", "note": "None was found in HSE06 and DD-RSH-CAM. None is counted, though there may be one, in r²SCAN+rVV10."}, {"member": "GaAs (F-43m)", "note": "It isn't settled in DD-RSH-CAM.", "r²SCAN": 1.08, "HSE06": 1.27}, {"member": "Ga7AlAs8 (F-43m)", "note": "It isn't settled in DD-RSH-CAM.", "r²SCAN": 1.15, "HSE06": 1.32}, {"member": "Ga3AlAs4 (P-43m)", "r²SCAN": 1.3, "HSE06": 1.52, "DD-RSH-CAM": 1.89}, {"member": "GaAlAs2 (P-4m2)", "note": "It isn't settled in DD-RSH-CAM.", "r²SCAN": 1.41, "HSE06": 1.66}, {"member": "ZnInGaO4 (R3m)", "r²SCAN": 1.06, "HSE06": 1.44, "DD-RSH-CAM": 2.56}, {"member": "GaP (F-43m)", "r²SCAN": 1.78, "HSE06": 2.04, "DD-RSH-CAM": 2.2}, {"member": "Ga3AlP4 (P-43m)", "r²SCAN": 1.59, "HSE06": 1.87, "DD-RSH-CAM": 2.16}, {"member": "GaAl3P4 (P-43m)", "r²SCAN": 1.59, "HSE06": 1.9, "DD-RSH-CAM": 2.26}, {"member": "GaN (P6_3mc)", "r²SCAN": 0.84, "HSE06": 1.19, "DD-RSH-CAM": 1.7}, {"member": "Ga2O3 (C2/m)", "r²SCAN": 2.51, "HSE06": 3.0, "DD-RSH-CAM": 4.3}, {"member": "Ga2O3 (R-3c)", "r²SCAN": 2.73, "HSE06": 3.19, "DD-RSH-CAM": 4.31}, {"member": "GaAl7N8 (Cm)", "r²SCAN": 2.4, "HSE06": 2.78, "DD-RSH-CAM": 3.54}], "agreement": {"margin": 0.05, "all methods": {"on_each_member's_sign": {"agree": 12, "disagree": 0}, "on_each_pair's_order": {"agree": 55, "disagree": 6, "too_close_to_tell": 5}}, "HSE06 against r²SCAN": {"on_each_member's_sign": {"agree": 12, "disagree": 0}, "on_each_pair's_order": {"agree": 62, "disagree": 1, "too_close_to_tell": 3}, "mean_difference": 0.312, "mean_absolute_difference_as_percent_of_the_mean_size": 19.2, "mean_absolute_difference_in_changes_between_members_as_percent_of_their_mean_size": 17.0}, "DD-RSH-CAM against r²SCAN": {"on_each_member's_sign": {"agree": 9, "disagree": 0}, "on_each_pair's_order": {"agree": 28, "disagree": 5, "too_close_to_tell": 3}, "mean_difference": 1.01, "mean_absolute_difference_as_percent_of_the_mean_size": 57.7, "mean_absolute_difference_in_changes_between_members_as_percent_of_their_mean_size": 75.5}}}, {"quantity": "the acceptor level, at which it turns negative, in eV above the valence-band top", "methods_and_checks": ["Each member is one guest atom in a supercell at one k-point, corrected for the cell's size, and usually by a larger cell in r²SCAN, which in narrow gaps has four. With VASP its structures were searched for in PBEsol and relaxed in r²SCAN, with rVV10 where that is named. The hybrids HSE06 and DD-RSH-CAM, in our DFT code, start mainly from those and from each other's, and r²SCAN's levels are set against HSE06's band edges, so the three aren't independent. Spin–orbit coupling is left out. Where an element has several sites, members may be on different ones. A value that isn't settled is left out, and the members' own records have further doubts. On 104 measured levels r²SCAN was 14% of the gap off on average, which passed our mark. It missed on 3d metals on a site and in Ge. On 105 measured levels HSE06 was 13% of the gap off on average, which passed our mark. It missed on 3d metals on a site, on interstitials and in Ge. On 98 measured levels DD-RSH-CAM was 16% of the gap off on average, which passed our mark. It missed on 3d metals on a site, on interstitials, in Ge, on single acceptors, on interstitial hydrogen and on 3d metals. The tests of the method as it's run here weren't blind: the calculation, and our rules for which values count, were refined after results on those cases had been seen, though nothing was fitted to them. In earlier blind tests against measurement, all three passed our mark on hydrogen and missed it on single donors, and r²SCAN passed it on 3d metals and missed it on single acceptors. A level in the gap is never negative, so the tally of signs says nothing here."], "members": [{"member": "GaSb (F-43m)", "note": "A spread carrier makes it less sure in DD-RSH-CAM.", "r²SCAN+rVV10": 0.46, "HSE06": 0.28, "DD-RSH-CAM": 0.22}, {"member": "GaAlSb2 (P-4m2)", "note": "A spread carrier makes it less sure in DD-RSH-CAM.", "r²SCAN+rVV10": 0.59, "HSE06": 0.36, "DD-RSH-CAM": 0.25}, {"member": "GaAs (F-43m)", "r²SCAN": 0.81, "HSE06": 0.63, "DD-RSH-CAM": 0.48}, {"member": "Ga7AlAs8 (F-43m)", "r²SCAN": 0.88, "HSE06": 0.67, "DD-RSH-CAM": 0.46}, {"member": "Ga3AlAs4 (P-43m)", "r²SCAN": 0.9, "HSE06": 0.68, "DD-RSH-CAM": 0.46}, {"member": "GaAlAs2 (P-4m2)", "r²SCAN": 1.0, "HSE06": 0.8, "DD-RSH-CAM": 0.62}, {"member": "ZnInGaO4 (R3m)", "note": "None was found in r²SCAN and HSE06.", "DD-RSH-CAM": 4.45}, {"member": "GaP (F-43m)", "r²SCAN": 1.21, "HSE06": 1.0, "DD-RSH-CAM": 0.88}, {"member": "Ga3AlP4 (P-43m)", "r²SCAN": 1.21, "HSE06": 0.97, "DD-RSH-CAM": 0.82}, {"member": "GaAl3P4 (P-43m)", "r²SCAN": 1.52, "HSE06": 1.25, "DD-RSH-CAM": 1.07}, {"member": "GaN (P6_3mc)", "note": "None was found in r²SCAN.", "HSE06": 3.0, "DD-RSH-CAM": 3.25}, {"member": "Ga2O3 (C2/m)", "note": "None was found in HSE06. None is counted, though there may be one, in r²SCAN and DD-RSH-CAM."}, {"member": "Ga2O3 (R-3c)", "note": "None was found in HSE06 and DD-RSH-CAM. None is counted, though there may be one, in r²SCAN."}, {"member": "GaAl7N8 (Cm)", "r²SCAN": 3.86, "HSE06": 3.53, "DD-RSH-CAM": 3.93}], "agreement": {"margin": 0.05, "all methods": {"on_each_member's_sign": {"agree": 11, "disagree": 0}, "on_each_pair's_order": {"agree": 50, "disagree": 0, "too_close_to_tell": 5}}, "HSE06 against DD-RSH-CAM": {"on_each_member's_sign": {"agree": 11, "disagree": 0}, "on_each_pair's_order": {"agree": 50, "disagree": 0, "too_close_to_tell": 5}, "mean_difference": 0.0664, "mean_absolute_difference_as_percent_of_the_mean_size": 16.3, "mean_absolute_difference_in_changes_between_members_as_percent_of_their_mean_size": 16.3}, "r²SCAN against DD-RSH-CAM": {"on_each_member's_sign": {"agree": 8, "disagree": 0}, "on_each_pair's_order": {"agree": 24, "disagree": 0, "too_close_to_tell": 4}, "mean_difference": 0.334, "mean_absolute_difference_as_percent_of_the_mean_size": 32.2, "mean_absolute_difference_in_changes_between_members_as_percent_of_their_mean_size": 15.6}, "r²SCAN+rVV10 against DD-RSH-CAM": {"on_each_member's_sign": {"agree": 2, "disagree": 0}, "on_each_pair's_order": {"agree": 0, "disagree": 0, "too_close_to_tell": 1}, "mean_difference": 0.29, "mean_absolute_difference_as_percent_of_the_mean_size": 123.4, "mean_absolute_difference_in_changes_between_members_as_percent_of_their_mean_size": null}}}, {"quantity": "formation energy from the elements at 0 K, with the Fermi level in mid-gap, in eV", "methods_and_checks": ["The guest comes from its element at 0 K, and any atom that it replaces returns to its own, so no compound limits their chemical potentials. The Fermi level is in the middle of HSE06's gap, and each method has its own lowest charge there. The elements have r²SCAN's structures and magnetic orders in each method, but for weak moments and moves worth under 0.05 eV, and any change that r²SCAN found in a larger supercell is added in each. Unless it's noted otherwise, the r²SCAN and rev-vdW-DF2 values are VASP's, shifted by our DFT code's difference from it on single points in r²SCAN. The HSE06 value comes from the same code and supercells as its levels, with no dispersion forces. The rev-vdW-DF2 value comes from single points in VASP on r²SCAN's structures and spins, at each charge within 0.5 eV of the lowest in r²SCAN. HSE06's and rev-vdW-DF2's formation energies haven't been checked against measurements."], "members": [{"member": "GaSb (F-43m)", "note": "The charge in mid-gap is 0 in r²SCAN+rVV10, −1 in HSE06, 0 in rev-vdW-DF2. HSE06's value rests on elemental Cr, and a hybrid is poorly suited to a magnetic metal.", "r²SCAN+rVV10": 1.55, "HSE06": 1.33, "rev-vdW-DF2": 1.81}, {"member": "GaAlSb2 (P-4m2)", "note": "The charge in mid-gap is 0 in r²SCAN+rVV10, −1 in HSE06, 0 in rev-vdW-DF2. HSE06's value rests on elemental Cr, and a hybrid is poorly suited to a magnetic metal.", "r²SCAN+rVV10": 1.7, "HSE06": 1.42, "rev-vdW-DF2": 1.98}, {"member": "GaAs (F-43m)", "note": "The charge in mid-gap is 0 in r²SCAN, −1 in HSE06, 0 in rev-vdW-DF2. HSE06's value rests on elemental Cr, and a hybrid is poorly suited to a magnetic metal.", "r²SCAN": 1.53, "HSE06": 1.5, "rev-vdW-DF2": 1.79}, {"member": "Ga7AlAs8 (F-43m)", "note": "The charge in mid-gap is 0 in r²SCAN, −1 in HSE06, 0 in rev-vdW-DF2. HSE06's value rests on elemental Cr, and a hybrid is poorly suited to a magnetic metal.", "r²SCAN": 1.55, "HSE06": 1.5, "rev-vdW-DF2": 1.77}, {"member": "Ga3AlAs4 (P-43m)", "note": "The charge in mid-gap is 0 in r²SCAN, −1 in HSE06, 0 in rev-vdW-DF2. HSE06's value rests on elemental Cr, and a hybrid is poorly suited to a magnetic metal.", "r²SCAN": 1.54, "HSE06": 1.35, "rev-vdW-DF2": 1.83}, {"member": "GaAlAs2 (P-4m2)", "note": "The charge in mid-gap is 0 in r²SCAN, −1 in HSE06, 0 in rev-vdW-DF2. HSE06's value rests on elemental Cr, and a hybrid is poorly suited to a magnetic metal.", "r²SCAN": 1.58, "HSE06": 1.41, "rev-vdW-DF2": 1.84}, {"member": "ZnInGaO4 (R3m)", "note": "HSE06's value rests on elemental Cr, and a hybrid is poorly suited to a magnetic metal.", "r²SCAN": -0.31, "HSE06": -0.13, "rev-vdW-DF2": -0.2}, {"member": "GaP (F-43m)", "note": "The charge in mid-gap is 0 in r²SCAN, −1 in HSE06, 0 in rev-vdW-DF2. HSE06's value rests on elemental Cr, and a hybrid is poorly suited to a magnetic metal.", "r²SCAN": 1.4, "HSE06": 1.3, "rev-vdW-DF2": 1.6}, {"member": "Ga3AlP4 (P-43m)", "note": "The charge in mid-gap is 0 in r²SCAN, −1 in HSE06, 0 in rev-vdW-DF2. HSE06's value rests on elemental Cr, and a hybrid is poorly suited to a magnetic metal.", "r²SCAN": 1.64, "HSE06": 1.44, "rev-vdW-DF2": 1.87}, {"member": "GaAl3P4 (P-43m)", "note": "HSE06's value rests on elemental Cr, and a hybrid is poorly suited to a magnetic metal.", "r²SCAN": 1.54, "HSE06": 1.5, "rev-vdW-DF2": 1.79}, {"member": "GaN (P6_3mc)", "note": "HSE06's value rests on elemental Cr, and a hybrid is poorly suited to a magnetic metal.", "r²SCAN": 0.53, "HSE06": 0.77, "rev-vdW-DF2": 0.69}, {"member": "Ga2O3 (C2/m)", "note": "The charge in mid-gap is 0 in r²SCAN, 0 in HSE06, +1 in rev-vdW-DF2. HSE06's value rests on elemental Cr, and a hybrid is poorly suited to a magnetic metal.", "r²SCAN": -0.88, "HSE06": -1.11, "rev-vdW-DF2": -0.37}, {"member": "Ga2O3 (R-3c)", "note": "The charge in mid-gap is 0 in r²SCAN, 0 in HSE06, +1 in rev-vdW-DF2. HSE06's value rests on elemental Cr, and a hybrid is poorly suited to a magnetic metal.", "r²SCAN": -0.84, "HSE06": -1.05, "rev-vdW-DF2": -0.33}, {"member": "GaAl7N8 (Cm)", "note": "The charge in mid-gap is +1 in r²SCAN, 0 in HSE06, +1 in rev-vdW-DF2. HSE06's value rests on elemental Cr, and a hybrid is poorly suited to a magnetic metal.", "r²SCAN": 1.11, "HSE06": 1.2, "rev-vdW-DF2": 1.26}], "agreement": {"margin": 0.1, "all methods": {"on_each_member's_sign": {"agree": 14, "disagree": 0}, "on_each_pair's_order": {"agree": 59, "disagree": 0, "too_close_to_tell": 32}}, "rev-vdW-DF2 against HSE06": {"on_each_member's_sign": {"agree": 14, "disagree": 0}, "on_each_pair's_order": {"agree": 59, "disagree": 0, "too_close_to_tell": 32}, "mean_difference": 0.35, "mean_absolute_difference_as_percent_of_the_mean_size": 30.6, "mean_absolute_difference_in_changes_between_members_as_percent_of_their_mean_size": 32.4}, "r²SCAN against HSE06": {"on_each_member's_sign": {"agree": 12, "disagree": 0}, "on_each_pair's_order": {"agree": 48, "disagree": 0, "too_close_to_tell": 18}, "mean_difference": 0.0592, "mean_absolute_difference_as_percent_of_the_mean_size": 12.1, "mean_absolute_difference_in_changes_between_members_as_percent_of_their_mean_size": 17.8}, "r²SCAN+rVV10 against HSE06": {"on_each_member's_sign": {"agree": 2, "disagree": 0}, "on_each_pair's_order": {"agree": 0, "disagree": 0, "too_close_to_tell": 1}, "mean_difference": 0.25, "mean_absolute_difference_as_percent_of_the_mean_size": 18.2, "mean_absolute_difference_in_changes_between_members_as_percent_of_their_mean_size": null}}}]}